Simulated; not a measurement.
{"film": "amorphous Ga–Zn oxide (Ga:Zn = 5:1)", "defect": "one added H", "method": "Plane-wave PAW DFT in VASP 6.6.1, with the potentials In_d, Ga_d_GW, Zn, O and H, at 450 eV, in a periodic amorphous cell of about 72 metal atoms, made self-consistent at the one k-point (¼, ¼, ¼). Each run begins with a rough one in PBEsol, which in a charged cell gives a BRMIX warning, as it starts from neutral atoms. Every run is a single point at a structure that r²SCAN relaxed in our DFT code, in a cell that a learned potential had quenched. A defect's structure is a minimum from a search about one site. It needn't be the lowest there, nor its charge the stable one. The cell has one defect for about 100 O, and a uniform background cancels any charge. Its O are matched to the perfect film's by the least movement, which also names any vacant site, and a distance from the defect is from the nearest of that site and its H. r²SCAN and LAK are meta-GGAs, and HSE06 is a screened hybrid. A shift is a core electron's binding energy, as XPS sees it, less its element's mean in the perfect cell. An initial-state shift has no hole, and is that of the depth of r²SCAN's 1s level, for the metals too. A shift with the hole comes from the cost in total energy of taking an electron from one atom's O 1s, In 3d, Ga 2p or Zn 2p shell and out of the cell, while the valence electrons relax, without spin, and the atoms and the other core electrons are held. That cost less the 1s level's depth is set against its mean over eight O, or two atoms of that metal, drawn at random from the perfect cell, and the difference is added to the initial-state shift. A defect's cell is aligned with the perfect one on the levels of the half of the atoms that lie furthest from the defect. The atoms described are any hydroxyl's O, the nearest metal to any H on metal and, where electrons are trapped, the nearby metal or pair of metals whose spheres gain most s electrons in r²SCAN. Beside an H, those must also match the metals that hold the electrons in our DFT code. If that leaves no O or no metal, the most changed one is added, which is that within 4 Å whose 1s level the defect moves most, up or down. In, Ga and Zn count as bonded to O within 2.65, 2.35 and 2.5 Å, and to H within 2.45, 2.2 and 2.25, and H to O within 1.3.", "film's_making": "The film is modelled by 8 cubic, periodic and stoichiometric cells of 174 atoms, with no surface and no hydrogen of their own. A learned potential cooled each from a melt, at 10 K/ps from 1,900 to 700 K, at no pressure. r²SCAN relaxed the cells to zero pressure, though a cube keeps a shear stress of about 1 GPa, and aged them: it put a vacancy (neutral, and +2) or a proton at each O, or a hydride beside each metal atom, relaxed, undid that and relaxed again, and kept any form that was over 0.04 eV lower with no O–O or metal–metal bond. A wider search can still find lower ones. A sputtered or ALD film isn't made so, and its structure may differ.", "known_errors": "An initial-state shift can have the wrong sign beside a defect: in our first 450 or so defects, r²SCAN's hole added 0.4 to 1.0 eV at a hydroxyl, and took 0.3 to 1.0 eV from a metal with trapped electrons, 0.2 ± 0.1 from a hydride's metal and 0.1 ± 0.2 from an O beside a vacancy. Beside a charged defect that was alone, with no free carriers, the shifts would be roughly 0.2 eV higher for each positive charge and lower for each negative one, which can be 100% of them, and that isn't added. The few drawn atoms leave the zero of the shifts with a hole unsure by about 0.04 eV, or 8% of a shift of 0.5 eV. In five defects' cells, a cutoff of 600 eV or four k-points moved r²SCAN's shifts by at most 0.01 eV, or 2% of their mean size. Between gases, such shifts were within about 5% of those of PySCF with all electrons, though each metal had only two or three gases. No larger cell was tried, and no second code has repeated a film.", "lab_check": "Against hydroxyls' measured O 1s shifts in eight crystalline hydroxides and oxyhydroxides, r²SCAN's were 14% (0.16 eV) off on average, mostly too small, which passes our bar of 25%. LAK's and HSE06's were 12% off. In amorphous InGaZnO₄, ZnGa₂O₄ and ZnAl₂O₄, seven separations of O 1s from a metal's line, less the same in that metal's own oxide, were 92% (0.23 eV) off in r²SCAN, which misses that bar, though the sources themselves scatter by 0.1 to 0.3 eV. The shifts of metal–metal bonds in GaSe and InSe had the right sign and were 33% too small, but are too few for a test. No shift at a vacancy or a hydride was checked.", "series": "XPS shifts: added H atoms in amorphous Ga–Zn oxide (Ga:Zn = 5:1)", "cell": {"name": "cell 6, site 142", "atoms_with_no_defect": "Ga60 Zn12 O102", "side_Å": 12.78, "film's_density_g/cm³": 5.2}, "charge": "−1", "hydrogen_is": "a hydroxyl", "atoms_within_4_Å_of_the_defect_or_described_below,_by_their_numbers_in_this_cell,_xyz_in_Å": "H 174: 0.00 0.00 0.00; O 82: 0.07 0.25 1.02; O 155: -0.20 -0.69 -1.24; Ga 4: -1.79 -0.04 1.42; Ga 23: 1.58 -1.53 -0.97; O 142: -2.45 0.60 -0.24; Ga 9: 1.25 1.42 1.79; Ga 15: -2.10 -0.52 -1.65; O 123: -1.76 -1.88 1.23; O 170: 1.68 1.28 -2.24; Zn 68: -0.07 -2.72 1.44; O 149: 1.62 -2.61 0.50; O 102: 2.36 2.00 0.38; Zn 63: 0.39 -0.02 -3.11; Ga 29: 1.38 2.69 -1.07; O 110: 3.32 -0.75 -0.66; O 97: -0.06 3.59 -0.28; O 75: 1.65 -1.65 -2.76; O 139: 0.12 2.83 2.36; O 114: -1.53 0.86 -3.29; O 148: 2.35 0.66 2.96; O 101: -3.14 -2.07 -1.08; Ga 33: 3.85 0.89 -0.03; O 81: 0.14 -2.15 3.35; Ga 8: -3.16 1.28 2.85", "about_this_form": ["A wider search in r²SCAN has since found a lower form at this site and charge.", "Its H is bonded as at charge +1, and metals nearby trap the two further electrons. Except in Ga-rich films with no In, such forms nearly always lie over their site's form at +1 in HSE06, even with the Fermi level at the conduction edge."], "atoms": [{"line": "O 1s of atom 82", "is": "a hydroxyl's O", "neighbours_(and_how_many_O_each_metal_has)": "Ga at 1.83 Å (4 O), Ga at 1.92 Å (3 O); H at 1.054 Å", "from_the_defect_Å": 1.05, "in_the_perfect_film": "Ga at 1.81 Å (4 O), Ga at 1.81 Å (4 O), Zn at 2.03 Å (5 O)", "moved_from_there_Å": 0.98, "initial-state_shift_in_r²SCAN_eV": 0.42, "of_which_the_change_from_the_perfect_film_eV": 0.72, "shift_with_the_hole_eV": {"r²SCAN": 0.8, "LAK": 0.88, "HSE06": 0.81}}, {"line": "Ga 2p of atom 4", "is": "a metal with a share of the trapped electrons", "neighbours": "O at 1.84, 1.89 and 1.92 Å; nearest metal Ga at 2.38 Å", "from_the_defect_Å": 2.28, "in_the_perfect_film": "O at 1.80, 1.81, 1.85 and 1.88 Å; nearest metal Ga at 2.96 Å", "moved_from_there_Å": 0.49, "s_electrons_gained_in_r²SCAN": 0.12, "initial-state_shift_in_r²SCAN_eV": -0.27, "of_which_the_change_from_the_perfect_film_eV": 0.01, "shift_with_the_hole_eV": {"r²SCAN": -0.65, "LAK": -0.72, "HSE06": -0.7}}, {"line": "Ga 2p of atom 8", "is": "a metal with a share of the trapped electrons", "neighbours": "O at 1.90, 1.91, 2.13 and 2.14 Å; nearest metal Ga at 2.38 Å", "from_the_defect_Å": 4.44, "in_the_perfect_film": "O at 1.83, 1.84, 1.85 and 1.86 Å; nearest metal Ga at 2.92 Å", "moved_from_there_Å": 0.65, "s_electrons_gained_in_r²SCAN": 0.08, "initial-state_shift_in_r²SCAN_eV": 0.01, "of_which_the_change_from_the_perfect_film_eV": -0.61, "shift_with_the_hole_eV": {"r²SCAN": -0.38, "LAK": -0.4, "HSE06": -0.42}}], "other_atoms_within_4_Å": {"columns": "the atom (and its neighbours), its distance from the defect in Å, its initial-state shift in r²SCAN, and the change in that from the perfect film, in eV", "rows": ["O 155 (Ga2Zn) 1.44 -0.31 0.08", "Ga 23 (4 O) 2.40 0.03 0.07", "O 142 (Ga3) 2.53 -0.26 -0.56", "Ga 9 (4 O) 2.60 0.16 0.02", "Ga 15 (5 O, was 4 O) 2.72 0.09 -0.12", "O 123 (Ga2Zn) 2.85 -0.79 -0.25", "O 170 (Ga2Zn) 3.08 -0.01 0.01", "Zn 68 (4 O) 3.08 -0.30 0.19", "O 149 (GaZn2) 3.11 -0.18 0.05", "O 102 (Ga3) 3.12 0.85 -0.23", "Zn 63 (5 O, was 6 O) 3.14 -0.30 0.15", "Ga 29 (4 O) 3.21 0.45 -0.03", "O 110 (Ga2Zn) 3.47 -0.06 0.00", "O 97 (Ga3) 3.60 0.45 -0.02", "O 75 (Ga2Zn) 3.62 -0.58 0.04", "O 139 (Ga3) 3.68 0.75 0.12", "O 114 (Ga3Zn, was Ga2Zn2) 3.73 -0.12 0.34", "O 148 (Ga2, was Ga2Zn) 3.84 -0.54 -0.09", "O 101 (Ga3) 3.91 -0.42 -0.21", "Ga 33 (4 O) 3.95 0.13 -0.09", "O 81 (GaZn3) 3.99 -0.27 0.28"]}, "initial-state_shifts_in_r²SCAN_of_the_cell's_101_O_other_than_a_hydroxyl's": {"mean_change_from_the_perfect_film_of_the_14_within_4_Å_eV": -0.03, "greatest_eV": {"here": 0.85, "at_the_same_sites_in_the_perfect_film": 1.24}, "number_over_+0.8_eV": {"here": 1, "at_the_same_sites_in_the_perfect_film": 4}}, "rough_addition_to_the_shifts_beside_the_defect_if_it_were_alone,_with_no_background_or_free_carriers,_as_a_point_charge_in_the_film's_calculated_static_permittivity_eV": -0.24, "mean_seconds_for_one_hole_on_16_vCPUs,_with_the_last_two_starting_from_r²SCAN's_orbitals": {"the start in PBEsol": 248, "r²SCAN": 323, "LAK": 325, "HSE06": 2826}, "run_times": ["r²SCAN ground state, with core levels and field gradients, in VASP, 2 runs (174 to 175 atoms): 408 to 1,069 s each on 16 vCPUs (AMD EPYC).", "single points with a core hole in r²SCAN, then LAK, then HSE06, in VASP, 3 runs (175 atoms): 3,581 to 3,938 s each on 16 vCPUs (AMD EPYC, Intel Xeon).", "LAK ground state, with core levels and field gradients, in VASP (175 atoms): 641 s on 16 vCPUs (Intel Xeon).", "HSE06 ground state, with core levels and field gradients, in VASP (175 atoms): 3,333 s on 16 vCPUs (Intel Xeon)."]}